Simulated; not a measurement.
{"formula": "PbFeBr5", "space_group": "C2/c", "property": "relaxed structure and formation energy", "method": {"name": "r²SCAN+U+rVV10 (U = 2.5 eV on Fe)", "program": "dft", "known_error": "On oxides and halides with a U in our tests, it missed measured formation enthalpies by 0.03 eV per atom and volumes by 2% on average. Its competing phases and elements may have used any of our builds. Put on one zero, their energies agreed within 0.13 meV per atom in nine of ten, but about one magnetic run in fifty ended in another state."}, "notes": ["A learned potential took the relaxation's first steps, and DFT finished it. No distortion of lower symmetry was looked for, except any that an order of spins or orbitals brings, so the crystal may be unstable against one.", "The values with spin–orbit coupling rest on a further run, with no atom moved and the spins started along c. All the others leave it out. In our tests on four compounds of Pb, formation energies lay 0.12 eV per atom below measured enthalpies on average without the coupling, and 0.03 below with it.", "The hull is built from a list of measured and predicted phases of these elements, in the same method. Most of those were relaxed by a learned potential and then loosely by DFT, which in a few left the potential's cell as it was.", "The energies of the metals with a U, and of O₂, F₂ and Cl₂, each have a shift that is fitted to measured formation enthalpies.", "A label such as Br1 counts that element's sites, in the structure's order.", "The formation energy is relative to fcc Pb, Fe's fitted energy and solid Br₂.", "Our list of phases has no other structure of this formula, so none was compared.", "In our tests on five chlorides and bromides, the gap in r²SCAN with a U was up to 1.5 eV too narrow.", "r²SCAN+U+rVV10 can choose the wrong magnetic order, or give one to a crystal that really has none."], "values": {"formation_energy_eV_per_atom": -0.724, "energy_above_hull_meV_per_atom": 104, "band_gap_eV": 1.15, "gap_is_direct": false, "least_direct_gap_eV": 1.2, "density_g_per_cm3": 4.26, "volume_Å3_per_atom": 36.94, "magnetic_order": "antiferromagnetic", "kind_of_order_is_decided_in_this_method": true, "net_moment_μB_per_formula_unit": 0.0, "formation_energy_with_spin_orbit_eV_per_atom": -0.683, "band_gap_with_spin_orbit_eV": 1.06, "dimensions_of_bonding": 3, "is_polar": false, "nearest_neighbours_Å": {"Fe–Br": 2.36, "Pb–Br": 2.9}, "neighbours": {"Pb": "6 Br (2 at 2.90, 2 at 3.04 and 2 at 3.08 Å) [PbBr₆ octahedron, angles 82 to 98°]", "Fe": "4 Br at 2.36 Å [FeBr₄ tetrahedron, angles 102 to 117°]", "Br1": "2 Pb at 2.90 Å (142° apart)", "Br2": "1 Fe at 2.36 Å and 1 Pb at 3.08 Å (Fe–Br–Pb 134°)", "Br3": "1 Fe at 2.36 Å and 1 Pb at 3.04 Å (Fe–Br–Pb 126°)"}, "lowest_mixture_of_other_formulas": [{"formula": "FeBr3", "space_group": "R-3", "share_of_atoms": 0.571, "formation_energy_eV_per_atom": -0.658, "structure_is_from": "the Materials Project"}, {"formula": "PbBr2", "space_group": "Pnma", "share_of_atoms": 0.429, "formation_energy_eV_per_atom": -1.055, "structure_is_from": "the Materials Project"}], "energy_above_that_mixture_meV_per_atom": 104}, "structure": {"cell": {"a": 10.915, "b": 9.904, "c": 10.965, "beta": 119.25}, "sites": [["Pb", "4a", 0, 0, 0], ["Fe", "4e", 0, 0.4233, 0.25], ["Br", "4e", 0, 0.9048, 0.25], ["Br", "8f", 0.0348, 0.2995, 0.4483], ["Br", "8f", 0.1915, 0.4275, 0.8245]], "relaxed_in": "r²SCAN+U+rVV10 (U = 2.5 eV on Fe)", "before_relaxation": {"source": "a calculated one from the Alexandria database", "space_group": "C2/c", "cell": {"a": 11.271, "b": 10.488, "c": 11.056, "beta": 119.94}, "sites": [["Pb", "4a", 0, 0, 0], ["Fe", "4e", 0, 0.4066, 0.25], ["Br", "4e", 0, 0.9018, 0.25], ["Br", "8f", 0.0318, 0.286, 0.4442], ["Br", "8f", 0.1871, 0.4527, 0.8229]]}}, "notes_on_the_results": {"notes": ["Through its 6 Br, Pb shares corners with 2 Pb (Pb–Br–Pb 142°) and 4 Fe. Through its 4 Br, Fe shares corners with 4 Pb.", "Occupations of the d shells' natural orbitals, out of 1 for each spin, with U = 2.5 eV on Fe: Fe, majority 1.00 × 5 and minority 0.28, 0.26 × 2, 0.13 × 2.", "The band gap is indirect, from a point near k = (0, 0.46, 0) to a point near k = (0.95, 0.02, −0.25). The least direct gap lies at a point near k = (0, 0.58, 0). Here k is in the reciprocal axes of the conventional cell."]}, "run_times": {"relaxation_and_ground_state": ["The learned potential PET-OMat, first guess at the structure, which DFT may not use (14 atoms): 9 s on 4 vCPUs (Intel Xeon).", "r²SCAN+U+rVV10 single point, 7 runs (14 atoms): from 12 s (12 k-points, light settings) to 46 s (18 k-points, spin-polarised) on 4 vCPUs (Intel Xeon), summing to 2.6 min.", "r²SCAN+U+rVV10 single point, 9 runs (spin-polarised): from 11 s to 29 s (both of those: 28 atoms, 9 k-points, light settings) on 16 vCPUs (Intel Xeon), summing to 2.8 min.", "r²SCAN+U+rVV10 relaxation, 4 runs (14 atoms, spin-polarised): from 12 s (18 k-points, 2 steps) to 71 s (98 k-points, 4 steps) on 16 vCPUs, summing to 2.2 min.", "r²SCAN+U+rVV10 single point with band energies, 4 runs (14 atoms, spin-polarised): from 17 s (12 k-points, bands at 12 k-points) to 80 s (98 k-points, bands at 37 k-points) on 16 vCPUs (Intel Xeon), summing to 3.3 min.", "r²SCAN+U+rVV10+SOC single point with band energies (14 atoms, 12 k-points, bands at 12 k-points): 39 s on 16 vCPUs (Intel Xeon).", "Together these used 2.5 vCPU-hours."]}}